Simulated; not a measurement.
{"title": "P(SiH₃)₃(g) → P(SiH₃)₂* + SiH₃*, at whichever two nearby dimer atoms give the lowest path (bare Ge and bare Ge) on Ge(001)-2×1", "sort": "dissociative adsorption", "process": "epitaxy on Ge from the vapour, or its doping, pretreatment or contamination", "equation": "P(SiH₃)₃(g) → P(SiH₃)₂* + SiH₃*", "surface": "Ge(001)-2×1: rows of dimers, eight to a cell. It is clean. The site is whichever two nearby dimer atoms give the lowest path (Ge and Ge), which are bare. In the equation, * marks a group on the surface.", "molecules": ["trisilylphosphine"], "series": [{"series": "dissociative adsorption, as the reaction changes (crystal: Ge; face: (001)-2×1; cover of the other sites: none; at whichever two nearby dimer atoms give the lowest path (bare Ge and bare Ge))", "what_changes": "the reaction", "here": "P(SiH₃)₃(g) → P(SiH₃)₂* + SiH₃*"}, {"series": "dissociative adsorption, as the crystal changes (reaction: P(SiH₃)₃(g) → P(SiH₃)₂* + SiH₃*; face: (001)-2×1; cover of the other sites: none; site: whichever two nearby dimer atoms give the lowest path)", "what_changes": "the crystal", "here": "Ge, at whichever two nearby dimer atoms give the lowest path (bare Ge and bare Ge)"}], "method": {"slab": "The slab has 7 atomic layers, and was built at the bulk's r²SCAN+rVV10 lattice constants. Its lowest two layers are held, as is the underside's ending of H. The top's reconstruction and cover were chosen, and weren't tested against others. For this record DFT relaxed all but the 64 held atoms of the slab's 144 (Ge₁₁₂H₃₂), in a periodic cell of 16.00 by 16.00 Å at 90° (2.56 nm²) that is 27.5 Å high.", "dft": "Plane-wave PAW DFT in our DFT code, with a cutoff of 510 eV (around which the plane waves fade out), the single k-point (0.25, 0.25), Gaussian smearing of 0.02 eV and a dipole correction. Each gas is one molecule in a box, at the same cutoff. Structures were converged on r²SCAN+rVV10's own forces, to 0.03 eV/Å unless a doubt says otherwise, by our optimiser, in which a learned potential only chooses the next point. Each energy is then a single point with a search for lower electronic states, magnetic ones included. The values in HSE06-D3(BJ), rev-vdW-DF2 and RPBE are such single points on r²SCAN+rVV10's structures, and not those methods' own minima or saddles. RPBE has no dispersion term, so can put a state that dispersion binds, as it does a large adsorbed molecule, far too high.", "search": "Paths were searched with the potential PET-MAD (PET-MAD-S 1.6, learned from r²SCAN without spin), with D3(BJ) added. From 10 choices of reacting atoms it relaxed 112 poses with the bonds half made, tried to climb from 16 of them to saddles, and drove the bonds from 10 other starts, and found 12 paths, repeats included. The choices were of these sorts: the two halves go to the two atoms of one dimer; the two halves go to neighbouring atoms of two dimers in one row; the two halves go to facing atoms of two dimer rows; the two halves go to opposite ends of two neighbouring dimers. 3 of the lowest paths were then tried in DFT. The record gives one that runs downhill from the gas if there is one, and otherwise the lowest, preferring those without side reactions. Each saddle has a negative curvature in DFT, and was followed down on both sides. A lower path, or another reaction altogether, may exist. Any barrier between the gas and the path's start wasn't searched for in DFT.", "zero_point_terms": "They are harmonic, from the vibrations of 15 atoms at and around the reacting bonds, with all the others held. Each is for r²SCAN+rVV10's own states, and needn't suit a method whose value is between others. None is given for a value whose free molecule isn't wholly among those atoms. ", "warnings": "The optimiser's points go through the program's interface for dynamics, which can warn of a trajectory's energy whenever the search jumps to an unrelated structure. A real change of electronic state at a given structure shows against its single point, and is then listed as a doubt."}, "known_errors": ["This sort of step missed our check against measurements. Against 3 measured activation energies of hydrides' and HCl's sticking on Si(001) and Ge(001), with zero-point terms added and the lowest of our mechanisms for each, r²SCAN+rVV10 was off by 0.33 eV on average (98% of their mean size), and too low in each. On the same structures the error was 0.26 eV (77%) in HSE06-D3(BJ), 0.21 eV (62%) in rev-vdW-DF2, 0.19 eV (57%) in RPBE. An apparent activation energy of sticking is only a rough measure of the saddle's energy from the gas.", "In 94 random steps of this kind, a second search with two to four times the tries found a path more than 0.1 eV lower, or one with no barrier, in 6, where barriers averaged 1.0 eV. Six slower ones hadn't ended, and neither search can find a mechanism that wasn't among its routes.", "On our structures, mostly of non-metals, VASP's single points repeated 133 of r²SCAN+rVV10's barriers to 0.008 eV on average (1% of their mean size), and 159 reaction energies to 0.012 eV (1%). A finer k-mesh moved such values by under 0.01 eV on average (under 1%), and by 0.17 eV at most.", "Energies are electronic ones, extrapolated to no smearing, with no zero-point, thermal or entropy terms and no spin–orbit coupling. They hold for this slab and coverage, and the slab's size wasn't varied for this case."], "reacting_bonds": {"site_and_mechanism": "the two halves go to facing atoms of two dimer rows", "bonds_to_form": ["P145–Ge11", "Si146–Ge10"], "bonds_to_break": ["P145–Si146"]}, "outcome": "One saddle was found on the path.", "values": [{"quantity": "barrier", "definition": "The energy of the saddle less that of the adsorbed complex. The path itself starts 0.11 eV above the latter, and no barrier between those two was calculated.", "eV": {"r²SCAN+rVV10": 0.22, "HSE06-D3(BJ)": 0.27, "rev-vdW-DF2": 0.3, "RPBE": 0.3}, "agreement": "The slab's 3 methods with dispersion span 0.08 eV, or 36% of r²SCAN+rVV10's value.", "zero_point_term_to_add_eV": {"r²SCAN+rVV10": 0.0}}, {"quantity": "saddle's energy from the gas", "definition": "The energy of the saddle less that of the reactants apart. It's negative where the saddle lies below the gas's level.", "eV": {"r²SCAN+rVV10": -1.23, "HSE06-D3(BJ)": -1.52, "rev-vdW-DF2": -0.94, "RPBE": 0.16}, "agreement": "The slab's 3 methods with dispersion agree on the sign, and span 0.58 eV, or 47% of r²SCAN+rVV10's value. RPBE, without dispersion, has the opposite sign to r²SCAN+rVV10."}, {"quantity": "reverse barrier", "definition": "The energy of the saddle less that of the path's end.", "eV": {"r²SCAN+rVV10": 0.33, "HSE06-D3(BJ)": 0.31, "rev-vdW-DF2": 0.34, "RPBE": 0.51}, "agreement": "The slab's 3 methods with dispersion span 0.03 eV, or 9% of r²SCAN+rVV10's value.", "zero_point_term_to_add_eV": {"r²SCAN+rVV10": 0.0}}, {"quantity": "adsorption energy", "definition": "The energy of the adsorbed complex less that of the reactants apart. It's negative where the gas binds, before it reacts. Only places near the reacting sites were searched.", "eV": {"r²SCAN+rVV10": -1.45, "HSE06-D3(BJ)": -1.79, "rev-vdW-DF2": -1.25, "RPBE": -0.14}, "agreement": "The slab's 3 methods with dispersion agree on the sign, and span 0.54 eV, or 37% of r²SCAN+rVV10's value. RPBE, without dispersion, has the same sign as r²SCAN+rVV10."}, {"quantity": "reaction energy", "definition": "The energy of the path's end less that of the reactants apart. It's negative where the step releases energy. The product is the minimum in which this path ends, and may not be the lowest.", "eV": {"r²SCAN+rVV10": -1.56, "HSE06-D3(BJ)": -1.83, "rev-vdW-DF2": -1.28, "RPBE": -0.35}, "agreement": "The slab's 3 methods with dispersion agree on the sign, and span 0.55 eV, or 35% of r²SCAN+rVV10's value. RPBE, without dispersion, has the same sign as r²SCAN+rVV10."}, {"quantity": "reaction energy to the lowest product found", "definition": "The same equation's energy, to the lowest product of a separate search over sites and conformers, which a learned potential proposed and DFT relaxed. No path to that product was calculated. This case's series take this value. Its route or site, before it relaxed: the two halves go to the two atoms of one dimer. In it Ge11 is bonded to Si146, Ge23, Ge27 and Ge12; Ge12 is bonded to P145, Ge28, Ge24 and Ge11; P145 is bonded to Si154, Si150 and Ge12; Si146 is bonded to H149, H148, H147 and Ge11.", "eV": {"r²SCAN+rVV10": -2.17, "HSE06-D3(BJ)": -2.52, "rev-vdW-DF2": -1.82, "RPBE": -0.68}, "agreement": "The slab's 3 methods with dispersion agree on the sign, and span 0.70 eV, or 32% of r²SCAN+rVV10's value. RPBE, without dispersion, has the same sign as r²SCAN+rVV10."}], "rate_constants": {"about": "log₁₀ of rates in s⁻¹ over one saddle at one site, by harmonic transition-state theory. Each takes its method's energies, and r²SCAN+rVV10's quantum vibrations of the atoms that the zero-point terms cover, with those under 50 cm⁻¹ raised to that. The spread is that of the methods with dispersion. It isn't the whole error, since tunnelling, other paths, anharmonic motion and the other atoms' entropy are left out. None is given where a barrier is too low for the theory, or from a molecule that the method binds by under 3kT. They haven't been checked against measurements, and aren't rates of growth or etching.", "tables": [{"of": "From the adsorbed complex over the saddle. The molecule can desorb instead, so this doesn't rank gases by how readily they react. ", "rates": [{"log10_per_second": {"RPBE": null}, "spread_in_decades": 0.8}, {"celsius": 400, "log10_per_second": {"r²SCAN+rVV10": 10.1, "HSE06-D3(BJ)": 9.7, "rev-vdW-DF2": 9.4, "RPBE": null}, "spread_in_decades": 0.7}, {"celsius": 500, "log10_per_second": {"r²SCAN+rVV10": 10.3, "HSE06-D3(BJ)": 9.9, "rev-vdW-DF2": 9.7, "RPBE": null}, "spread_in_decades": 0.6}]}, {"of": "Backwards from the path's end over the saddle. ", "rates": [{"spread_in_decades": 0.3}, {"celsius": 400, "log10_per_second": {"r²SCAN+rVV10": 9.5, "HSE06-D3(BJ)": 9.7, "rev-vdW-DF2": 9.4, "RPBE": 8.1}, "spread_in_decades": 0.3}, {"celsius": 500, "log10_per_second": {"HSE06-D3(BJ)": 10.0, "RPBE": 8.6}, "spread_in_decades": 0.2}]}]}, "states": {"about": "All of these are r²SCAN+rVV10's, unless a key names another method. An atom's number is its place in the cell, and a bonded neighbour is any atom within about 1.3 times the sum of the covalent radii, which at a saddle can be a mere contact. Energies count from the surface before the step, with any arriving gas far away. An imaginary wavenumber is from DFT's curvature along a direction that the optimiser's model gave, so its size is a lower limit. Stiff vibrations are the harmonic ones above 1300 cm⁻¹, of the atoms around the reacting bonds alone. Bader's charges are left out where their basins were doubtful, and on a slab with covalent bonds between like atoms, where their signs can mislead. Löwdin's are on another scale, and are too positive by the electrons that their orbitals miss, as their mean shows. A slab's gap and edges are those of the whole thin slab at its k-points, surface states and underside included, so they aren't the material's own. Those points omit Γ, so they can overstate even the slab's gap, and serve only to compare states. Where a molecule has no bound empty level, its LUMO is a state of its box. The dipole is the whole cell's, and is positive where its positive end is on top.", "in_order": [{"state": "the surface before the step", "is": "a minimum", "bonded_neighbours_Å": {"Ge10": "Ge22 2.53, Ge9 2.53, Ge26 2.53", "Ge11": "Ge27 2.44, Ge23 2.44, Ge12 2.53"}, "loewdin_charges_e": {"Ge10": -0.09, "Ge11": 0.2, "mean of all atoms": 0.03}, "gap_eV": {"r²SCAN+rVV10": 0.72, "HSE06-D3(BJ)": 1.07}, "band_edges_from_the_vacuum_eV": {"r²SCAN+rVV10": {"highest_filled": -5.14, "lowest_empty": -4.41}, "HSE06-D3(BJ)": {"highest_filled": -5.23, "lowest_empty": -4.15}}, "dipole_e_Å": -0.1}, {"state": "the arriving gas", "is": "a molecule of Si₃PH₉", "lengths_Å": {"P145–Si146": 2.25}, "stiff_vibrations_per_cm": [2203, 2218, 2226], "bonded_neighbours_Å": {"P145": "Si146 2.25, Si154 2.25, Si150 2.25", "Si146": "H149 1.48, H147 1.48, H148 1.49, P145 2.25"}, "loewdin_charges_e": {"P145": -0.25, "Si146": 0.53, "mean of all atoms": 0.05}, "homo_lumo_gap_eV": {"r²SCAN+rVV10": 5.89, "HSE06-D3(BJ)": 6.32}}, {"state": "the adsorbed complex", "is": "a minimum off the path, the lowest that was found with the gas whole, which may lie at another site", "energy_eV": -1.45, "lengths_Å": {"P145–Si146": 2.26, "P145–Ge16": 2.45, "Si154–Ge12": 3.8}, "stiff_vibrations_per_cm": [2210, 2246, 2260], "bonded_neighbours_Å": {"Ge12": "Ge11 2.51, Ge24 2.52, Ge28 2.52", "Ge16": "P145 2.45, Ge28 2.47, Ge32 2.47, Ge15 2.61", "P145": "Si146 2.26, Si150 2.27, Si154 2.27, Ge16 2.45", "Si146": "H149 1.48, H147 1.48, H148 1.48, P145 2.26", "Si154": "H156 1.48, H155 1.48, H157 1.48, P145 2.27"}, "loewdin_charges_e": {"Ge12": -0.16, "Ge16": 0.04, "P145": -0.05, "Si146": 0.54, "Si154": 0.53, "mean of all atoms": 0.03}, "gap_eV": {"r²SCAN+rVV10": 0.71, "HSE06-D3(BJ)": 1.06}, "dipole_e_Å": 0.55, "other_bonds_since_the_reactants": "Ge16–P145 formed"}, {"state": "the path's start", "is": "a minimum", "energy_eV": -1.34, "lengths_Å": {"P145–Ge11": 2.41, "Si146–Ge10": 3.16, "P145–Si146": 2.28}}, {"state": "the saddle", "is": "a saddle", "energy_eV": -1.23, "lengths_Å": {"P145–Ge11": 2.38, "Si146–Ge10": 2.49, "P145–Si146": 2.7}, "angles_deg": {"Si146–P145–Ge11": 102, "P145–Si146–Ge10": 155}, "imaginary_wavenumber_per_cm": 50, "stiff_vibrations_per_cm": [2144, 2224, 2247], "bonded_neighbours_Å": {"Ge10": "Ge26 2.48, Ge22 2.48, Ge9 2.51, Si146 2.49", "Ge11": "P145 2.38, Ge27 2.49, Ge23 2.49, Ge12 2.58", "P145": "Si150 2.25, Si154 2.26, Si146 2.70, Ge11 2.38", "Si146": "H147 1.48, H148 1.48, H149 1.49, Ge10 2.49, P145 2.70"}, "loewdin_charges_e": {"Ge10": -0.07, "Ge11": 0.06, "P145": -0.17, "Si146": 0.48, "mean of all atoms": 0.03}, "gap_eV": {"r²SCAN+rVV10": 0.58, "HSE06-D3(BJ)": 0.91}, "dipole_e_Å": 0.16}, {"state": "the path's end", "is": "a minimum", "energy_eV": -1.56, "lengths_Å": {"P145–Ge11": 2.36, "Si146–Ge10": 2.39, "P145–Si146": 3.94}, "stiff_vibrations_per_cm": [2196, 2226, 2239], "bonded_neighbours_Å": {"Ge10": "Si146 2.39, Ge22 2.46, Ge26 2.46, Ge9 2.50", "Ge11": "P145 2.36, Ge23 2.47, Ge27 2.47, Ge12 2.61", "P145": "Si150 2.24, Si154 2.25, Ge11 2.36", "Si146": "H149 1.48, H147 1.48, H148 1.49, Ge10 2.39"}, "loewdin_charges_e": {"Ge10": -0.01, "Ge11": 0.07, "P145": -0.24, "Si146": 0.46, "mean of all atoms": 0.03}, "gap_eV": {"r²SCAN+rVV10": 0.51, "HSE06-D3(BJ)": 0.84}, "dipole_e_Å": -0.11}]}, "structures": {"about": "Positions in Å of the reacting groups and the atoms that hold them, with the vacuum along +z. The slab is periodic in its plane, so two bonded atoms may be printed a cell apart. The minima and saddles are r²SCAN+rVV10's.", "the path's start": "Ge9 0.89 7.99 14.88; Ge10 3.26 7.99 15.67; Ge11 8.96 8.01 15.21; Ge12 11.47 8.01 15.74; Ge22 3.90 6.12 14.10; Ge23 8.13 5.92 14.14; Ge26 3.91 9.87 14.13; Ge27 8.13 10.10 14.15; P145 8.23 7.91 17.51; Si146 5.96 7.80 17.31; H147 5.80 6.55 16.52; H148 5.31 7.77 18.63; H149 5.79 9.07 16.58; Si150 8.65 9.74 18.77; H151 9.98 10.28 18.42; H152 7.56 10.71 18.53; H153 8.62 9.28 20.18; Si154 9.21 6.21 18.65; H155 10.32 5.67 17.82; H156 9.75 6.81 19.89; H157 8.19 5.19 18.96", "the saddle": "Ge9 0.82 7.99 14.93; Ge10 3.28 8.00 15.44; Ge11 8.90 8.00 15.35; Ge12 11.44 8.02 15.80; Ge22 3.92 6.06 14.02; Ge23 8.14 5.94 14.16; Ge26 3.93 9.94 14.05; Ge27 8.14 10.07 14.19; P145 7.91 7.79 17.50; Si146 5.27 7.80 16.92; H147 5.16 6.41 17.40; H148 5.12 8.89 17.91; H149 5.96 8.09 15.64; Si150 8.37 9.64 18.68; H151 9.72 10.17 18.41; H152 7.34 10.67 18.38; H153 8.27 9.27 20.12; Si154 9.30 6.39 18.59; H155 10.26 5.78 17.64; H156 10.06 7.15 19.62; H157 8.51 5.33 19.26", "the path's end": "Ge9 0.79 7.99 14.88; Ge10 3.25 8.00 15.32; Ge11 8.79 7.99 15.36; Ge12 11.35 8.02 15.83; Ge22 3.97 6.01 14.06; Ge23 8.16 5.94 14.12; Ge26 3.95 9.99 14.06; Ge27 8.13 10.06 14.18; P145 7.45 7.63 17.27; Si146 3.56 7.99 17.69; H147 4.06 6.67 18.13; H148 2.22 8.24 18.30; H149 4.48 9.08 18.10; Si150 7.60 9.56 18.41; H151 8.97 10.14 18.44; H152 6.66 10.55 17.83; H153 7.17 9.28 19.81; Si154 8.98 6.59 18.56; H155 9.98 5.88 17.71; H156 9.70 7.55 19.43; H157 8.29 5.59 19.43"}, "run_times": ["relaxations with the learned potential PET-MAD and D3(BJ) (144 atoms): 27 s on 8 vCPUs (AMD EPYC).", "r²SCAN+rVV10 relaxation in our DFT code, with the learned potential PET-MAD choosing the steps, 11 runs (144 to 159 atoms): 70 to 2,386 s each on 16 vCPUs (AMD EPYC, Intel Xeon).", "r²SCAN+rVV10 single point in our DFT code, with a search for lower electronic states, 13 runs (144 to 157 atoms): 153 to 1,553 s each on 16 vCPUs (AMD EPYC, AMD EPYC 9755, Intel Xeon, Intel Xeon 6975P-C).", "search for the step's paths with the learned potential PET-MAD and D3(BJ) (157 atoms): 2,675 s on 16 vCPUs (Intel Xeon).", "r²SCAN+rVV10 relaxation of a molecule in our DFT code, with the learned potential PET-MAD choosing the steps (13 atoms): 33 s on 8 vCPUs (AMD EPYC).", "r²SCAN+rVV10 single point of a molecule in our DFT code, with a search for lower electronic states (13 atoms): 25 s on 8 vCPUs (AMD EPYC).", "r²SCAN+rVV10 search for saddles and their ends in our DFT code, with the learned potential PET-MAD choosing the steps (157 atoms): 2,356 s on 16 vCPUs (Intel Xeon).", "rev-vdW-DF2 single point of a molecule in our DFT code, with a search for lower electronic states (13 atoms): 19 s on 8 vCPUs (AMD EPYC).", "RPBE single point of a molecule in our DFT code, with a search for lower electronic states (13 atoms): 13 s on 8 vCPUs (AMD EPYC).", "HSE06-D3(BJ) single point of a molecule in our DFT code, with a search for lower electronic states (13 atoms): 27 s on 8 vCPUs (AMD EPYC).", "rev-vdW-DF2 single point in our DFT code, with a search for lower electronic states, 2 runs (144 to 157 atoms): 159 to 181 s each on 16 vCPUs (AMD EPYC).", "RPBE single point in our DFT code, with a search for lower electronic states, 2 runs (144 to 157 atoms): 130 to 206 s each on 16 vCPUs (AMD EPYC).", "HSE06-D3(BJ) single point in our DFT code, with a search for lower electronic states (144 atoms): 44 s on one H200.", "rev-vdW-DF2 single points on 3 structures in our DFT code, with a search for lower electronic states (157 atoms): 763 s on 16 vCPUs (AMD EPYC).", "RPBE single points on 3 structures in our DFT code, with a search for lower electronic states (157 atoms): 1,101 s on 16 vCPUs (Intel Xeon).", "HSE06-D3(BJ) single points on 3 structures in our DFT code, with a search for lower electronic states (157 atoms): 129 s on one H100.", "r²SCAN+rVV10 force constants by finite differences in our DFT code, 4 runs (144 to 157 atoms): 1,836 to 5,499 s each on 16 vCPUs (AMD EPYC, Intel Xeon).", "r²SCAN+rVV10 force constants by finite differences in our DFT code (13 atoms): 359 s on 8 vCPUs (AMD EPYC).", "search for the lowest product with the learned potential PET-MAD and D3(BJ) (157 atoms): 651 s on 16 vCPUs (AMD EPYC).", "HSE06-D3(BJ) single point in our DFT code, with a search for lower electronic states (157 atoms): 44 s on one H100."]}